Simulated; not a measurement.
{"formula": "ZnS", "space_group": "P3m1", "property": "elastic stiffness", "method": {"name": "r²SCAN, from the stresses under strains of about 1% with the atoms relaxed, at 0 K", "program": "dft", "known_error": "In our tests of r²SCAN on semiconductors and insulators without moments, the bulk modulus was typically 6% from the measured one (167 crystals), and the shear modulus 4%, mostly too high (57)."}, "notes": ["The constants are the independent ones, in Voigt's notation, with x along a and y in the plane of a and b.", "The first three moduli are a polycrystal's, as Hill's means of Reuss's and Voigt's bounds, and they give the sound speeds and the Debye temperature. The hydrostatic bulk modulus is a single crystal's, in the limit of zero pressure. The minimum conductivity is Cahill's estimate of what vibrations alone would carry in the same solid fully disordered, at high temperature, and isn't the crystal's.", "An elastically stable crystal can still have unstable vibrations.", "The remaining notes are on the crystal's structure and ground state.", "The gap in r²SCAN is typically 20 to 30% too narrow, by our tests."], "values": {"bulk_modulus_GPa": 78.5, "shear_modulus_GPa": 35.7, "young_modulus_GPa": 92.9, "poisson_ratio": 0.3, "elastically_stable": true, "elastic_constants_GPa": {"C11": 133, "C12": 57.0, "C13": 45.2, "C33": 146, "C44": 30.9, "C14": -10.0}, "density_g_per_cm3": 4.13, "hydrostatic_bulk_modulus_GPa": 78.5, "bulk_modulus_bounds_GPa": [78.5, 78.5], "shear_modulus_bounds_GPa": [33.7, 37.6], "universal_anisotropy_index": 0.57, "bulk_over_shear_modulus": 2.2, "young_moduli_along_x_y_z_GPa": [97.3, 97.3, 124], "linear_compressibilities_along_x_y_z_per_TPa": [4.26, 4.26, 4.21], "longitudinal_sound_speed_km_per_s": 5.52, "transverse_sound_speed_km_per_s": 2.94, "mean_sound_speed_km_per_s": 3.28, "debye_temperature_K": 363, "minimum_lattice_thermal_conductivity_W_per_m_K": 0.87}, "measured": ["Measured on ZnS (phase not stated): Debye temperature 315 K (calorimetric, low-temperature limit).", "Measured on ZnS (β (cubic), F-43m): Debye temperature 340 K (single crystal).", "Measured on ZnS (phase not stated): Debye temperature 325 K (high-temperature limit).", "Measured on ZnS (phase not stated): Poisson's ratio 0.3.", "Measured on ZnS (F-43m): Poisson's ratio 0.32 (295 K, Voigt-Reuss-Hill average of measured elastic constants).", "Measured on ZnS (phase not stated): Poisson's ratio 0.29 (FLIR grade).", "Measured on ZnS (phase not stated): Young's modulus 74.5 GPa.", "Measured on ZnS (F-43m): Young's modulus 74.5 GPa (Cleartran).", "Measured on ZnS (phase not stated): Young's modulus 75 GPa (CVD material).", "Measured on ZnS (zincblende, F-43m): bulk modulus 76 GPa.", "Measured on ZnS (β, F-43m): bulk modulus 76.6 GPa.", "Measured on ZnS (sphalerite, F-43m): bulk modulus 77.1 GPa (298 K, adiabatic).", "Measured on ZnS (α, wurtzite, P63mc): density 4.08 g/cm³.", "Measured on ZnS (phase not stated): density 4.08 g/cm³ (CVD).", "Measured on ZnS (wurtzite, P63mc): density 4.09 g/cm³ (natural mineral).", "Measured on ZnS (sphalerite, F-43m): longitudinal speed of sound 5.36 km/s.", "Measured on ZnS (F-43m): longitudinal speed of sound 5.4 km/s (from the elastic moduli and density).", "Measured on ZnS (β, F-43m): longitudinal speed of sound 5.51 km/s.", "Measured on ZnS (sphalerite, F-43m): shear modulus 31.5 GPa (298 K).", "Measured on ZnS (cubic, F-43m): shear modulus 33 GPa (polycrystal, 293 K).", "Measured on ZnS (β, F-43m): shear modulus 31.2 GPa.", "Measured on ZnS (sphalerite, F-43m): transverse speed of sound 2.56 km/s.", "Measured on ZnS (sphalerite, F-43m): transverse speed of sound 2.56 km/s (mean value for mineral)."], "structure": {"cell": {"a": 3.811, "c": 49.799}, "sites": [["Zn", "1a", 0, 0, 0], ["Zn", "1a", 0, 0, 0.1251], ["Zn", "1a", 0, 0, 0.2503], ["Zn", "1a", 0, 0, 0.4377], ["Zn", "1a", 0, 0, 0.6252], ["Zn", "1a", 0, 0, 0.8126], ["Zn", "1b", "1/3", "2/3", 0.0626], ["Zn", "1b", "1/3", "2/3", 0.3127], ["Zn", "1b", "1/3", "2/3", 0.5002], ["Zn", "1b", "1/3", "2/3", 0.6876], ["Zn", "1b", "1/3", "2/3", 0.8751], ["Zn", "1c", "2/3", "1/3", 0.1877], ["Zn", "1c", "2/3", "1/3", 0.3752], ["Zn", "1c", "2/3", "1/3", 0.5627], ["Zn", "1c", "2/3", "1/3", 0.7501], ["Zn", "1c", "2/3", "1/3", 0.9375], ["S", "1a", 0, 0, 0.0469], ["S", "1a", 0, 0, 0.172], ["S", "1a", 0, 0, 0.2971], ["S", "1a", 0, 0, 0.4846], ["S", "1a", 0, 0, 0.672], ["S", "1a", 0, 0, 0.8594], ["S", "1b", "1/3", "2/3", 0.1095], ["S", "1b", "1/3", "2/3", 0.3596], ["S", "1b", "1/3", "2/3", 0.547], ["S", "1b", "1/3", "2/3", 0.7345], ["S", "1b", "1/3", "2/3", 0.9219], ["S", "1c", "2/3", "1/3", 0.2346], ["S", "1c", "2/3", "1/3", 0.4221], ["S", "1c", "2/3", "1/3", 0.6095], ["S", "1c", "2/3", "1/3", 0.797], ["S", "1c", "2/3", "1/3", 0.9844]], "relaxed_in": "r²SCAN", "starting_structure": "a calculated one from the Materials Project"}, "ground_state": {"method": "r²SCAN", "program": "dft", "energy_above_hull_meV_per_atom": 0, "magnetic_order": "none"}, "run_times": {"this_property": ["r²SCAN relaxation in a fixed cell for the elastic constants, 5 runs (32 atoms, 64 k-points): from 14 s (1 step) to 60 s (4 steps) on 16 vCPUs (AMD EPYC), summing to 3.9 min."]}}